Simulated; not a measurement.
{"series": "A molecule breaks one of a surface atom's bonds (the proton's relay: none; the surface: Ge(100)-(2×1), with one H on each dimer atom; the site: 1; the bond: to *GeH (a dimer bond); the atom's end groups: Cl; the atom's bonds to the solid: 3)", "what_changes": "the etchant", "about": "These values are gathered from the members' own records, and the series may have further members that aren't given here. A pair of members is compared in the methods that have both. The methods disagree on it if two put it in opposite orders, each by more than any stated margin, and it's otherwise too close to tell if one is within that margin. Signs are counted likewise. A percentage is null where the mean size is within the margin. Agreement between methods doesn't show that they're right.", "quantities": [{"quantity": "the barrier from the lowest earlier minimum on the surface to the saddle, in eV", "methods_and_checks": ["Plane-wave PAW DFT on slabs in VASP 6.6.1, with no zero-point terms. A learned potential proposed the structures, r²SCAN+rVV10 converged them, and any other method is a single point on those. Where 17 saddles from the same search were set against experiments, mostly for small molecules on silicon and metals, r²SCAN+rVV10's energy from the gas was off by 0.38 eV on average (70% of their mean size), and too low in 16. Against seven measured activation energies of eliminations from silanes, halodisilanes and germanes in the gas, r²SCAN+rVV10 with zero-point terms was off by 0.18 eV on average (8%), and missed our mark on the changes between like reactions (0.28 eV off, or about 100% of their mean size). On those molecules ωB97M-V (7%) and CCSD(T) (5%) met our marks. The highest step of one atom's removal didn't predict the measured activation energies of eight whole etches of Si and SiO₂, and missed our mark. Three of those, all by halogens or their atoms, had a stage for which no path to a stable product was found, and the other five were off by 0.8 eV on average (about 80%). These checks, and any counts of repeated searches, are from calculations in our DFT code, another code. The quickest 26 of 28 steps that were searched afresh in both codes had the same sort of outcome, though in one a search found only a part of the path. Their r²SCAN+rVV10 barriers and other energies differed by a mean 0.018 eV (under 2%), and by at most 0.05 eV but for two reaction energies (0.13 and 0.28 eV), whose searches probably found different products. The other 2 weren't compared. RPBE has no dispersion term, so can put a state that dispersion binds, as it does a large adsorbed molecule, far too high. The methods' agreement is therefore also counted without it. A value “on a cluster” is a hybrid's on the slab, corrected to the named method on a cluster that is cut from it, and so isn't independent of that hybrid's."], "members": [{"member": "HCl", "r²SCAN+rVV10": 1.5, "HSE06-D3(BJ)": 1.63, "rev-vdW-DF2": 1.38, "RPBE": 1.68, "ωB97M-V on a cluster": 1.76}, {"member": "HF", "r²SCAN+rVV10": 1.57, "HSE06-D3(BJ)": 1.65, "rev-vdW-DF2": 1.43, "RPBE": 1.6}, {"member": "H₂O", "r²SCAN+rVV10": 1.33, "HSE06-D3(BJ)": 1.38, "rev-vdW-DF2": 1.21, "RPBE": 1.41}], "agreement": {"margin": 0.03, "all methods but RPBE and ωB97M-V on a cluster": {"on_each_member's_sign": {"agree": 3, "disagree": 0}, "on_each_pair's_order": {"agree": 2, "disagree": 0, "too_close_to_tell": 1}}, "all methods": {"on_each_member's_sign": {"agree": 3, "disagree": 0}, "on_each_pair's_order": {"agree": 2, "disagree": 1}}, "HSE06-D3(BJ) against r²SCAN+rVV10": {"on_each_member's_sign": {"agree": 3, "disagree": 0}, "on_each_pair's_order": {"agree": 2, "disagree": 0, "too_close_to_tell": 1}, "mean_difference": 0.0867, "mean_absolute_difference_as_percent_of_the_mean_size": 5.9, "mean_absolute_difference_in_changes_between_members_as_percent_of_their_mean_size": 33.3}, "rev-vdW-DF2 against r²SCAN+rVV10": {"on_each_member's_sign": {"agree": 3, "disagree": 0}, "on_each_pair's_order": {"agree": 3, "disagree": 0}, "mean_difference": -0.127, "mean_absolute_difference_as_percent_of_the_mean_size": 8.6, "mean_absolute_difference_in_changes_between_members_as_percent_of_their_mean_size": 8.3}, "RPBE against r²SCAN+rVV10": {"on_each_member's_sign": {"agree": 3, "disagree": 0}, "on_each_pair's_order": {"agree": 2, "disagree": 1}, "mean_difference": 0.0967, "mean_absolute_difference_as_percent_of_the_mean_size": 6.6, "mean_absolute_difference_in_changes_between_members_as_percent_of_their_mean_size": 62.5}}}, {"quantity": "the largest rise on the whole way from the reactants to the products, any desorption included, in eV", "methods_and_checks": ["Plane-wave PAW DFT on slabs in VASP 6.6.1, with no zero-point terms. A learned potential proposed the structures, r²SCAN+rVV10 converged them, and any other method is a single point on those. Where 17 saddles from the same search were set against experiments, mostly for small molecules on silicon and metals, r²SCAN+rVV10's energy from the gas was off by 0.38 eV on average (70% of their mean size), and too low in 16. Against seven measured activation energies of eliminations from silanes, halodisilanes and germanes in the gas, r²SCAN+rVV10 with zero-point terms was off by 0.18 eV on average (8%), and missed our mark on the changes between like reactions (0.28 eV off, or about 100% of their mean size). On those molecules ωB97M-V (7%) and CCSD(T) (5%) met our marks. The highest step of one atom's removal didn't predict the measured activation energies of eight whole etches of Si and SiO₂, and missed our mark. Three of those, all by halogens or their atoms, had a stage for which no path to a stable product was found, and the other five were off by 0.8 eV on average (about 80%). These checks, and any counts of repeated searches, are from calculations in our DFT code, another code. The quickest 26 of 28 steps that were searched afresh in both codes had the same sort of outcome, though in one a search found only a part of the path. Their r²SCAN+rVV10 barriers and other energies differed by a mean 0.018 eV (under 2%), and by at most 0.05 eV but for two reaction energies (0.13 and 0.28 eV), whose searches probably found different products. The other 2 weren't compared. RPBE has no dispersion term, so can put a state that dispersion binds, as it does a large adsorbed molecule, far too high. The methods' agreement is therefore also counted without it. A value “on a cluster” is a hybrid's on the slab, corrected to the named method on a cluster that is cut from it, and so isn't independent of that hybrid's."], "members": [{"member": "HCl", "r²SCAN+rVV10": 1.5, "HSE06-D3(BJ)": 1.63, "rev-vdW-DF2": 1.38, "RPBE": 1.68, "ωB97M-V on a cluster": 1.76}, {"member": "HF", "r²SCAN+rVV10": 1.57, "HSE06-D3(BJ)": 1.65, "rev-vdW-DF2": 1.43, "RPBE": 1.6}, {"member": "H₂O", "r²SCAN+rVV10": 1.33, "HSE06-D3(BJ)": 1.38, "rev-vdW-DF2": 1.21, "RPBE": 1.41}], "agreement": {"margin": 0.03, "all methods but RPBE and ωB97M-V on a cluster": {"on_each_member's_sign": {"agree": 3, "disagree": 0}, "on_each_pair's_order": {"agree": 2, "disagree": 0, "too_close_to_tell": 1}}, "all methods": {"on_each_member's_sign": {"agree": 3, "disagree": 0}, "on_each_pair's_order": {"agree": 2, "disagree": 1}}, "HSE06-D3(BJ) against r²SCAN+rVV10": {"on_each_member's_sign": {"agree": 3, "disagree": 0}, "on_each_pair's_order": {"agree": 2, "disagree": 0, "too_close_to_tell": 1}, "mean_difference": 0.0867, "mean_absolute_difference_as_percent_of_the_mean_size": 5.9, "mean_absolute_difference_in_changes_between_members_as_percent_of_their_mean_size": 33.3}, "rev-vdW-DF2 against r²SCAN+rVV10": {"on_each_member's_sign": {"agree": 3, "disagree": 0}, "on_each_pair's_order": {"agree": 3, "disagree": 0}, "mean_difference": -0.127, "mean_absolute_difference_as_percent_of_the_mean_size": 8.6, "mean_absolute_difference_in_changes_between_members_as_percent_of_their_mean_size": 8.3}, "RPBE against r²SCAN+rVV10": {"on_each_member's_sign": {"agree": 3, "disagree": 0}, "on_each_pair's_order": {"agree": 2, "disagree": 1}, "mean_difference": 0.0967, "mean_absolute_difference_as_percent_of_the_mean_size": 6.6, "mean_absolute_difference_in_changes_between_members_as_percent_of_their_mean_size": 62.5}}}, {"quantity": "the saddle's energy from the gas, in eV", "methods_and_checks": ["Plane-wave PAW DFT on slabs in VASP 6.6.1, with no zero-point terms. A learned potential proposed the structures, r²SCAN+rVV10 converged them, and any other method is a single point on those. Where 17 saddles from the same search were set against experiments, mostly for small molecules on silicon and metals, r²SCAN+rVV10's energy from the gas was off by 0.38 eV on average (70% of their mean size), and too low in 16. Against seven measured activation energies of eliminations from silanes, halodisilanes and germanes in the gas, r²SCAN+rVV10 with zero-point terms was off by 0.18 eV on average (8%), and missed our mark on the changes between like reactions (0.28 eV off, or about 100% of their mean size). On those molecules ωB97M-V (7%) and CCSD(T) (5%) met our marks. The highest step of one atom's removal didn't predict the measured activation energies of eight whole etches of Si and SiO₂, and missed our mark. Three of those, all by halogens or their atoms, had a stage for which no path to a stable product was found, and the other five were off by 0.8 eV on average (about 80%). These checks, and any counts of repeated searches, are from calculations in our DFT code, another code. The quickest 26 of 28 steps that were searched afresh in both codes had the same sort of outcome, though in one a search found only a part of the path. Their r²SCAN+rVV10 barriers and other energies differed by a mean 0.018 eV (under 2%), and by at most 0.05 eV but for two reaction energies (0.13 and 0.28 eV), whose searches probably found different products. The other 2 weren't compared. RPBE has no dispersion term, so can put a state that dispersion binds, as it does a large adsorbed molecule, far too high. The methods' agreement is therefore also counted without it. A value “on a cluster” is a hybrid's on the slab, corrected to the named method on a cluster that is cut from it, and so isn't independent of that hybrid's."], "members": [{"member": "HCl", "r²SCAN+rVV10": 1.22, "HSE06-D3(BJ)": 1.34, "rev-vdW-DF2": 1.09, "RPBE": 1.68, "ωB97M-V on a cluster": 1.52}, {"member": "HF", "r²SCAN+rVV10": 1.11, "HSE06-D3(BJ)": 1.27, "rev-vdW-DF2": 1.01, "RPBE": 1.48, "ωB97M-V on a cluster": 1.31}, {"member": "H₂O", "r²SCAN+rVV10": 0.94, "HSE06-D3(BJ)": 1.04, "rev-vdW-DF2": 0.85, "RPBE": 1.44, "ωB97M-V on a cluster": 1.07}], "agreement": {"margin": 0.03, "all methods but RPBE and ωB97M-V on a cluster": {"on_each_member's_sign": {"agree": 3, "disagree": 0}, "on_each_pair's_order": {"agree": 3, "disagree": 0}}, "all methods": {"on_each_member's_sign": {"agree": 3, "disagree": 0}, "on_each_pair's_order": {"agree": 3, "disagree": 0}}, "HSE06-D3(BJ) against r²SCAN+rVV10": {"on_each_member's_sign": {"agree": 3, "disagree": 0}, "on_each_pair's_order": {"agree": 3, "disagree": 0}, "mean_difference": 0.127, "mean_absolute_difference_as_percent_of_the_mean_size": 11.6, "mean_absolute_difference_in_changes_between_members_as_percent_of_their_mean_size": 21.4}, "rev-vdW-DF2 against r²SCAN+rVV10": {"on_each_member's_sign": {"agree": 3, "disagree": 0}, "on_each_pair's_order": {"agree": 3, "disagree": 0}, "mean_difference": -0.107, "mean_absolute_difference_as_percent_of_the_mean_size": 9.8, "mean_absolute_difference_in_changes_between_members_as_percent_of_their_mean_size": 14.3}, "RPBE against r²SCAN+rVV10": {"on_each_member's_sign": {"agree": 3, "disagree": 0}, "on_each_pair's_order": {"agree": 3, "disagree": 0}, "mean_difference": 0.443, "mean_absolute_difference_as_percent_of_the_mean_size": 40.7, "mean_absolute_difference_in_changes_between_members_as_percent_of_their_mean_size": 46.4}, "ωB97M-V on a cluster against r²SCAN+rVV10": {"on_each_member's_sign": {"agree": 3, "disagree": 0}, "on_each_pair's_order": {"agree": 3, "disagree": 0}, "mean_difference": 0.21, "mean_absolute_difference_as_percent_of_the_mean_size": 19.3, "mean_absolute_difference_in_changes_between_members_as_percent_of_their_mean_size": 60.7}}}, {"quantity": "the adsorption energy, in eV", "methods_and_checks": ["Plane-wave PAW DFT on slabs in VASP 6.6.1, with no zero-point terms. A learned potential proposed the structures, r²SCAN+rVV10 converged them, and any other method is a single point on those. Where 17 saddles from the same search were set against experiments, mostly for small molecules on silicon and metals, r²SCAN+rVV10's energy from the gas was off by 0.38 eV on average (70% of their mean size), and too low in 16. Against seven measured activation energies of eliminations from silanes, halodisilanes and germanes in the gas, r²SCAN+rVV10 with zero-point terms was off by 0.18 eV on average (8%), and missed our mark on the changes between like reactions (0.28 eV off, or about 100% of their mean size). On those molecules ωB97M-V (7%) and CCSD(T) (5%) met our marks. The highest step of one atom's removal didn't predict the measured activation energies of eight whole etches of Si and SiO₂, and missed our mark. Three of those, all by halogens or their atoms, had a stage for which no path to a stable product was found, and the other five were off by 0.8 eV on average (about 80%). These checks, and any counts of repeated searches, are from calculations in our DFT code, another code. The quickest 26 of 28 steps that were searched afresh in both codes had the same sort of outcome, though in one a search found only a part of the path. Their r²SCAN+rVV10 barriers and other energies differed by a mean 0.018 eV (under 2%), and by at most 0.05 eV but for two reaction energies (0.13 and 0.28 eV), whose searches probably found different products. The other 2 weren't compared. RPBE has no dispersion term, so can put a state that dispersion binds, as it does a large adsorbed molecule, far too high. The methods' agreement is therefore also counted without it. A value “on a cluster” is a hybrid's on the slab, corrected to the named method on a cluster that is cut from it, and so isn't independent of that hybrid's."], "members": [{"member": "HCl", "r²SCAN+rVV10": -0.27, "HSE06-D3(BJ)": -0.29, "rev-vdW-DF2": -0.28, "RPBE": 0.0, "ωB97M-V on a cluster": -0.24}, {"member": "HF", "r²SCAN+rVV10": -0.45, "HSE06-D3(BJ)": -0.38, "rev-vdW-DF2": -0.42, "RPBE": -0.13}, {"member": "H₂O", "r²SCAN+rVV10": -0.39, "HSE06-D3(BJ)": -0.34, "rev-vdW-DF2": -0.36, "RPBE": 0.03}], "agreement": {"margin": 0.03, "all methods but RPBE and ωB97M-V on a cluster": {"on_each_member's_sign": {"agree": 3, "disagree": 0}, "on_each_pair's_order": {"agree": 3, "disagree": 0}}, "all methods": {"on_each_member's_sign": {"agree": 1, "disagree": 0, "too_close_to_tell": 2}, "on_each_pair's_order": {"agree": 2, "disagree": 0, "too_close_to_tell": 1}}, "HSE06-D3(BJ) against r²SCAN+rVV10": {"on_each_member's_sign": {"agree": 3, "disagree": 0}, "on_each_pair's_order": {"agree": 3, "disagree": 0}, "mean_difference": 0.0333, "mean_absolute_difference_as_percent_of_the_mean_size": 12.6, "mean_absolute_difference_in_changes_between_members_as_percent_of_their_mean_size": 50.0}, "rev-vdW-DF2 against r²SCAN+rVV10": {"on_each_member's_sign": {"agree": 3, "disagree": 0}, "on_each_pair's_order": {"agree": 3, "disagree": 0}, "mean_difference": 0.0167, "mean_absolute_difference_as_percent_of_the_mean_size": 6.3, "mean_absolute_difference_in_changes_between_members_as_percent_of_their_mean_size": 22.2}, "RPBE against r²SCAN+rVV10": {"on_each_member's_sign": {"agree": 1, "disagree": 0, "too_close_to_tell": 2}, "on_each_pair's_order": {"agree": 2, "disagree": 0, "too_close_to_tell": 1}, "mean_difference": 0.337, "mean_absolute_difference_as_percent_of_the_mean_size": 91.0, "mean_absolute_difference_in_changes_between_members_as_percent_of_their_mean_size": 83.3}}}, {"quantity": "the reaction energy, in eV"}]}